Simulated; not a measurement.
{"material": "amorphous SiO₂/largely crystalline HfO₂ with an oxide layer of 75% Al and 25% V", "family": "dipole layers between amorphous silica and largely crystalline hafnia", "design": {"dopant": "V", "codopant": "Al", "share": 75}, "added_cations_1e14_per_cm2": {"Al": 5.44, "V": 1.81}, "method": "Learned potentials made this structure. NEP89 quenched the two films, and PET-MAD relaxed them, and then, with every mass set to 25 u, melted the middle of the stack at 5000 K, held it at 3200 K for 4.5 ps, cooled it to 1400 K in 9 ps and then to 100 K, and relaxed it. r²SCAN at 500 eV (PAW, Γ point, dipole correction) then relaxed it for up to 12 steps, towards 0.12 eV/Å. Atoms tagged 0 stayed where the potentials put them, and those tagged 2 moved as one body. The undoped stacks' and crystalline oxides' values were calculated beforehand in the DFT code, with the same PAW files. A threshold shift is the vacuum step of a blank, which is the same stack with a layer of HfO₂, less this stack's.", "check_against_measurements": "This method missed its check: for six elements, differences between mean shifts were 0.32 V off, where 0.25 was allowed and predicting no change gives 0.44. That supports a large change's direction, and not its size. The other quantities are unchecked. Measured with Al alone, in other stacks: +40 mV for each 10¹⁴/cm² (Suarez-Segovia et al., IEEE Electron Device Letters), and +0.12 V for 0.56 nm of its oxide (Zheng et al., IEEE Transactions on Electron Devices, 2022). No measured shift was compared for V.", "limits": "There is no silicon channel, gate metal or fixed charge, and the layer was put at the interface by hand. The potentials have no explicit long-range electrostatics. PET-MAD's energies favour large dipoles more than r²SCAN's do, so it probably exaggerates differences between layers. The slab's free faces can set its gap. The melt's height is fixed by an assumed volume for each oxide, which the added thickness mostly repeats.", "note": "This is one small glass. Its step scatters from glass to glass by 0.6 to 1.2 V, depending on the layer, so only the mean of many is a prediction. A state's shares are as the DFT code divides it among the atoms, and another division would give other shares.", "zero_of_the_shifts": "The blank only adds HfO₂ to HfO₂, which should shift nothing, yet its vacuum step lies 0.26 ± 0.05 V from that of the stack with no layer, for an unknown cause. So the zero of these shifts is unsure by about that much, and those from the blank were mostly more negative than the measured ones.", "threshold_shift_of_all_cells_V": {"mean": 0.284, "standard_error": 0.077, "cells": 127, "mean_from_the_stack_with_no_layer": 0.555}, "r2SCAN": {"vacuum_step_hafnia_less_silica_eV": -2.107, "slab_gap_eV": 2.391, "highest_filled_state_shares": {"O": 0.95, "Si": 0.0, "Hf": 0.02, "Al": 0.03, "V": 0.0}, "lowest_empty_state_shares": {"O": 0.29, "Si": 0.01, "Hf": 0.01, "Al": 0.01, "V": 0.68}, "threshold_shift_V": 0.515, "largest_force_left_eV_per_angstrom": 0.094, "dopants": {"Al": {"effective_coordination_number": 4.06, "oxygen_bond_angstrom": 1.777, "share_of_its_oxygens_on_Si": 0.2, "share_of_its_oxygens_on_Hf": 0.6}, "V": {"effective_coordination_number": 3.83, "oxygen_bond_angstrom": 1.71, "share_of_its_oxygens_on_Si": 0.25, "share_of_its_oxygens_on_Hf": 0.25}}, "Si_O_Si_bridges": 45, "oxygens_on_one_Si": 6, "O_O_bonds": 0}, "structure_from_the_learned_potentials": {"cell_angstrom": [10.5, 10.5, 29.0], "elements": "O O O Si O Si O Si O O O Si Si O Si O Si O O Si O O O Si Si O O O Si Si O Si O Si O Si O Si O Si O O Si O Si O O O O Si O O O O O O O O O O Si O Si O Si O O O O O Si O O O O O Hf O Hf Hf Hf Hf O O O O Hf O O Hf O O Hf O O Hf O O Hf O O O Hf O O O O Hf O Hf Hf O O O Hf O Hf O Hf O Hf O O Hf O O O O O O O O O O Hf Hf O Hf O Hf O O Hf O O O O Al Al O V O O V O O Al O Al O Al O O O O Al", "tags": "0001011001011100000101101101110001101010100110110100101011000011010100011111211122112121222222122211211121212212221112121112222121121121221221121111111111111111111111", "positions_angstrom": [[5.747, 2.725, 7.721], [1.735, 3.892, 5.753], [0.318, 4.396, 7.899], [6.275, 3.04, 9.255], [6.294, 5.914, 7.582], [4.765, 3.628, 11.779], [1.551, 3.725, 10.05], [0.259, 4.372, 6.272], [9.318, 0.576, 5.491], [1.71, 2.301, 15.566], [5.131, 6.697, 5.486], [9.848, 8.624, 11.312], [0.679, 4.927, 9.379], [0.676, 2.131, 12.029], [8.843, 1.992, 6.151], [10.344, 5.91, 5.869], [7.461, 5.685, 8.684], [9.013, 8.357, 6.131], [1.593, 8.544, 7.855], [6.845, 7.988, 10.716], [6.5, 4.325, 5.531], [5.715, 8.841, 9.879], [10.208, 10.041, 12.078], [5.953, 2.95, 6.132], [1.631, 7.927, 9.338], [6.358, 7.809, 12.261], [3.918, 0.04, 8.718], [9.947, 5.22, 10.44], [10.206, 5.597, 12.042], [4.29, 8.946, 9.092], [9.634, 3.344, 5.661], [9.035, 6.769, 6.333], [1.346, 0.962, 8.524], [1.637, 3.412, 11.648], [7.162, 4.112, 15.064], [6.416, 5.857, 5.952], [0.378, 8.585, 10.074], [2.049, 9.017, 6.372], [6.715, 1.74, 10.165], [10.226, 0.905, 8.554], [7.06, 6.529, 10.009], [4.352, 7.884, 7.824], [3.193, 3.701, 6.481], [1.534, 6.31, 9.284], [6.988, 7.989, 13.755], [0.735, 9.336, 5.515], [3.051, 8.387, 10.002], [4.961, 4.895, 12.84], [9.304, 1.963, 7.72], [6.899, 1.515, 11.814], [8.743, 6.346, 7.906], [9.842, 10.011, 7.828], [1.13, 4.802, 12.363], [4.4, 3.028, 5.568], [8.319, 8.693, 10.737], [3.531, 5.275, 6.962], [5.118, 3.791, 10.19], [3.222, 3.125, 11.983], [7.236, 1.981, 5.816], [2.794, 10.474, 6.48], [9.833, 9.723, 6.227], [7.792, 6.409, 5.378], [9.944, 1.109, 11.653], [9.168, 5.05, 13.121], [3.943, 6.858, 6.588], [9.768, 1.069, 10.057], [7.516, 4.09, 9.001], [10.197, 7.242, 12.129], [2.828, 7.73, 5.775], [3.059, 2.506, 7.603], [2.815, 0.906, 7.833], [6.268, 0.262, 12.617], [7.325, 8.107, 17.964], [5.651, 2.26, 19.897], [7.435, 1.192, 15.049], [9.224, 8.06, 19.953], [0.445, 5.586, 23.192], [7.23, 6.567, 14.422], [9.492, 4.19, 17.682], [0.348, 1.433, 19.42], [2.196, 8.251, 22.087], [7.443, 5.587, 23.192], [3.566, 2.502, 17.855], [2.235, 2.689, 20.008], [7.445, 6.839, 21.608], [4.389, 10.242, 18.401], [9.194, 8.25, 22.09], [0.012, 7.914, 15.045], [7.442, 4.115, 21.804], [5.691, 2.999, 22.094], [0.443, 9.366, 21.804], [9.192, 4.439, 23.619], [7.445, 0.335, 23.198], [7.442, 1.588, 21.616], [5.07, 0.385, 15.766], [0.444, 0.334, 23.198], [5.698, 9.688, 23.619], [2.194, 4.437, 23.622], [2.261, 4.137, 18.483], [2.259, 7.967, 19.732], [7.446, 9.368, 21.801], [5.624, 7.996, 20.042], [5.845, 9.461, 17.177], [0.579, 3.021, 18.093], [5.689, 1.631, 23.57], [9.483, 5.64, 16.114], [2.192, 6.879, 23.56], [0.466, 6.763, 19.49], [5.694, 6.882, 23.562], [3.942, 5.587, 23.19], [7.342, 6.794, 19.507], [3.94, 4.114, 21.802], [9.192, 9.686, 23.622], [9.195, 1.629, 23.57], [2.488, 9.142, 17.898], [9.052, 5.642, 19.079], [3.422, 1.612, 16.079], [2.191, 1.627, 23.573], [9.014, 9.447, 18.276], [5.691, 4.441, 23.616], [3.822, 1.339, 19.52], [8.65, 9.363, 16.226], [9.52, 2.877, 15.954], [2.192, 2.996, 22.097], [0.443, 6.838, 21.607], [3.944, 6.839, 21.607], [2.196, 9.685, 23.617], [3.676, 5.392, 17.802], [9.196, 6.88, 23.564], [9.137, 0.315, 19.77], [2.0, 0.186, 19.275], [0.444, 1.587, 21.615], [5.834, 5.532, 19.423], [7.699, 3.01, 17.687], [9.192, 2.999, 22.096], [4.162, 6.597, 19.534], [3.941, 1.588, 21.615], [5.696, 8.251, 22.088], [9.216, 2.87, 19.9], [3.946, 0.334, 23.197], [3.948, 9.367, 21.804], [7.149, 0.177, 18.138], [7.548, 1.759, 19.378], [0.444, 4.114, 21.805], [8.492, 1.651, 12.169], [4.72, 5.902, 15.313], [10.3, 0.583, 17.567], [3.705, 6.597, 16.545], [6.233, 0.182, 14.383], [0.234, 8.144, 17.883], [9.551, 9.292, 14.83], [4.598, 3.243, 15.04], [2.17, 7.368, 16.422], [5.424, 4.579, 14.52], [8.362, 8.877, 13.574], [5.966, 2.729, 12.41], [8.465, 5.377, 14.657], [10.403, 0.264, 14.779], [0.417, 6.89, 16.464], [0.798, 5.539, 17.785], [7.786, 2.596, 15.893], [4.371, 7.915, 17.569], [6.147, 8.916, 14.832], [2.212, 5.454, 19.946], [2.466, 10.403, 16.453], [0.194, 1.522, 16.01]]}, "structure_after_r2SCAN": {"cell_angstrom": [10.5, 10.5, 29.0], "elements": "O O O Si O Si O Si O O O Si Si O Si O Si O O Si O O O Si Si O O O Si Si O Si O Si O Si O Si O Si O O Si O Si O O O O Si O O O O O O O O O O Si O Si O Si O O O O O Si O O O O O Hf O Hf Hf Hf Hf O O O O Hf O O Hf O O Hf O O Hf O O Hf O O O Hf O O O O Hf O Hf Hf O O O Hf O Hf O Hf O Hf O O Hf O O O O O O O O O O Hf Hf O Hf O Hf O O Hf O O O O Al Al O V O O V O O Al O Al O Al O O O O Al", "tags": "0001011001011100000101101101110001101010100110110100101011000011010100011111211122112121222222122211211121212212221112121112222121121121221221121111111111111111111111", "positions_angstrom": [[5.747, 2.725, 7.721], [1.735, 3.892, 5.753], [0.318, 4.396, 7.899], [6.258, 3.067, 9.22], [6.294, 5.914, 7.582], [4.696, 3.662, 11.67], [1.519, 3.744, 10.055], [0.259, 4.372, 6.272], [9.318, 0.576, 5.491], [1.472, 2.632, 15.244], [5.131, 6.697, 5.486], [9.823, 8.623, 11.261], [0.678, 4.948, 9.358], [0.632, 2.129, 12.019], [8.843, 1.992, 6.151], [10.344, 5.91, 5.869], [7.461, 5.685, 8.684], [9.013, 8.357, 6.131], [1.593, 8.544, 7.855], [6.824, 8.022, 10.623], [6.5, 4.325, 5.531], [5.757, 8.894, 9.756], [10.142, 10.023, 12.092], [5.953, 2.95, 6.132], [1.652, 7.941, 9.34], [6.202, 7.913, 12.121], [3.918, 0.04, 8.718], [9.907, 5.236, 10.362], [10.11, 5.602, 11.959], [4.294, 8.959, 9.063], [9.634, 3.344, 5.661], [9.035, 6.769, 6.333], [1.346, 0.962, 8.524], [1.569, 3.426, 11.646], [6.92, 4.312, 14.854], [6.416, 5.857, 5.952], [0.411, 8.619, 10.082], [2.049, 9.017, 6.372], [6.702, 1.763, 10.091], [10.226, 0.905, 8.554], [7.042, 6.53, 10.001], [4.352, 7.884, 7.824], [3.193, 3.701, 6.481], [1.542, 6.324, 9.297], [6.805, 8.147, 13.607], [0.735, 9.336, 5.515], [3.076, 8.39, 9.999], [4.89, 5.023, 12.594], [9.304, 1.963, 7.72], [6.84, 1.567, 11.721], [8.743, 6.346, 7.906], [9.842, 10.011, 7.828], [1.011, 4.8, 12.36], [4.4, 3.028, 5.568], [8.311, 8.692, 10.659], [3.531, 5.275, 6.962], [5.047, 3.795, 10.088], [3.166, 3.154, 11.962], [7.236, 1.981, 5.816], [2.794, 10.474, 6.48], [9.833, 9.723, 6.227], [7.792, 6.409, 5.378], [9.895, 1.108, 11.659], [8.968, 5.088, 12.935], [3.943, 6.858, 6.588], [9.768, 1.033, 10.061], [7.516, 4.09, 9.001], [10.138, 7.24, 12.074], [2.828, 7.73, 5.775], [3.059, 2.506, 7.603], [2.815, 0.906, 7.833], [6.116, 0.314, 12.424], [7.099, 8.358, 17.62], [5.412, 2.509, 19.553], [7.149, 1.357, 14.872], [8.979, 8.322, 19.612], [0.206, 5.841, 22.842], [7.04, 6.724, 14.262], [9.259, 4.444, 17.381], [0.116, 1.699, 19.082], [1.957, 8.505, 21.737], [7.205, 5.842, 22.842], [3.318, 2.753, 17.511], [1.997, 2.956, 19.665], [7.206, 7.094, 21.258], [4.131, 10.505, 18.072], [8.955, 8.505, 21.74], [-0.09, 8.236, 14.732], [7.204, 4.37, 21.454], [5.452, 3.254, 21.744], [0.204, 9.62, 21.454], [8.954, 4.694, 23.269], [7.207, 0.589, 22.848], [7.203, 1.843, 21.266], [4.742, 0.557, 15.434], [0.205, 0.588, 22.848], [5.46, 9.942, 23.269], [1.955, 4.691, 23.272], [2.033, 4.403, 18.138], [2.018, 8.23, 19.394], [7.208, 9.622, 21.451], [5.39, 8.264, 19.684], [5.605, 9.691, 16.891], [0.347, 3.288, 17.754], [5.45, 1.886, 23.22], [9.287, 5.92, 15.826], [1.953, 7.134, 23.21], [0.236, 7.02, 19.152], [5.455, 7.136, 23.212], [3.704, 5.841, 22.84], [7.11, 7.046, 19.163], [3.702, 4.368, 21.452], [8.953, 9.94, 23.272], [8.957, 1.884, 23.22], [2.249, 9.406, 17.574], [8.819, 5.903, 18.761], [3.146, 1.854, 15.747], [1.952, 1.881, 23.223], [8.775, 9.713, 17.954], [5.452, 4.696, 23.266], [3.578, 1.606, 19.176], [8.523, 9.605, 15.905], [9.262, 3.166, 15.627], [1.953, 3.251, 21.747], [0.205, 7.093, 21.257], [3.705, 7.094, 21.256], [1.958, 9.939, 23.267], [3.447, 5.654, 17.452], [8.958, 7.134, 23.214], [8.916, 0.571, 19.458], [1.753, 0.454, 18.952], [0.205, 1.841, 21.265], [5.6, 5.794, 19.076], [7.473, 3.239, 17.394], [8.953, 3.253, 21.746], [3.93, 6.856, 19.186], [3.702, 1.842, 21.265], [5.458, 8.505, 21.738], [8.983, 3.135, 19.561], [3.707, 0.588, 22.847], [3.71, 9.621, 21.453], [6.917, 0.416, 17.827], [7.313, 2.0, 19.056], [0.205, 4.368, 21.455], [8.424, 1.645, 12.124], [4.481, 6.214, 14.966], [10.038, 0.886, 17.241], [3.478, 6.871, 16.215], [5.982, 0.339, 14.165], [-0.006, 8.403, 17.56], [9.408, 9.574, 14.501], [4.359, 3.532, 14.8], [1.95, 7.644, 16.142], [5.225, 4.843, 14.302], [8.158, 9.031, 13.368], [5.903, 2.79, 12.318], [8.257, 5.517, 14.431], [10.151, 0.62, 14.445], [0.2, 7.17, 16.147], [0.578, 5.801, 17.468], [7.542, 2.792, 15.631], [4.142, 8.167, 17.261], [5.958, 9.081, 14.673], [1.99, 5.705, 19.613], [2.133, 10.695, 16.157], [-0.033, 1.83, 15.7]]}, "run_times": ["melt and quench of 2 cells with the learned potential PET-MAD, 64 runs (166 atoms): 2,394 to 5,449 s each on 4 vCPUs (AMD EPYC, Intel Xeon).", "r²SCAN relaxation, 128 runs (166 atoms): 111 to 646 s each on 16 vCPUs (AMD EPYC, Intel Xeon).", "HSE06 single point, 4 runs (166 atoms): 408 to 1,117 s each on 16 vCPUs (AMD EPYC, Intel Xeon)."]}